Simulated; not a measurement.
{"formula": "Cu3SbS4", "space_group": "I-42m", "property": "dilute substitutional solute", "of": {"solute": "F", "on_the_site_of": "S"}, "method": {"name": "r²SCAN supercell, relaxed in a fixed cell and corrected for its strain", "program": "dft", "known_error": "In pure non-magnetic metals, plain r²SCAN missed 22 measured heats of solution by 0.13 eV on average and up to 0.5, 32 changes of volume by 0.6 Å³ and up to 3.8, with transition metals' the worst, and 18 bindings with a vacancy by 0.07 eV and up to 0.2, and all three heats at saturation were 0.3 to 0.7 eV too high; no compound was checked."}, "notes": ["One atom of F took the place of one of S in a supercell of 48 atoms that repeats every 10.0 Å, and the atoms were relaxed in the fixed cell.", "The values leave out spin–orbit coupling.", "The remaining notes are on the crystal's structure and ground state.", "r²SCAN puts Cu's and Ag's filled d levels too high, so such a compound's gap is typically 0.6 to 1.1 eV too narrow, and can close."], "values": {"replaces": "S", "heat_of_solution_from_its_element_eV": -2.03, "chemical_potential_of_the_replaced_atom_for_that_heat_from_its_element_eV": 0.0, "heat_of_solution_at_saturation_eV": 1.0, "change_of_volume_Å3_per_solute_atom": -8.9}, "structure": {"cell": {"a": 5.373, "c": 10.735}, "sites": [["Cu", "2a", 0, 0, 0], ["Cu", "4d", 0, 0.5, 0.25], ["Sb", "2b", 0, 0, 0.5], ["S", "8i", 0.2383, 0.2383, 0.1317]], "relaxed_in": "r²SCAN", "starting_structure": "a measured one from the Crystallography Open Database"}, "ground_state": {"method": "r²SCAN", "program": "dft", "energy_above_hull_meV_per_atom": 15, "magnetic_order": "none"}, "notes_on_the_results": {"notes": ["Its heat of solution on S is −2.03 eV, counted from F₂ molecules, so dissolving it gives off heat. That is for the growth of the host that favours the solute most, with a chemical potential, counted from the element at 0 K, of 0.00 eV for S, in equilibrium with elemental S. At saturation the heat on S is 1.00 eV, with chemical potentials, counted from the elements at 0 K, of −3.03 eV for F and 0.00 eV for S, in equilibrium with elemental S, solid Cu₉Sb₄S₁₂ (structure by analogy), solid CuS from our own calculations and solid SbF₃ from the Materials Project. That heat depends on how stable solid Cu₉Sb₄S₁₂ and solid CuS really are, for which only a predicted structure was used. The higher the heat at saturation, the less dissolves there. The other elements' sites weren't calculated, and may be cheaper.", "Relaxing moves the nearest atoms: 3 Cu by 0.01 Å outwards on average; 1 Sb by 0.27 Å inwards. The F ends 0.68 Å off the site, and as nearest neighbours has 3 Cu at 2.16 to 2.19 Å. By the cell's stress and the host's bulk modulus, each atom of F would shrink the crystal by 8.9 Å³, or 46% of a mean atom's volume. For the fixed cell's strain, 0.01 eV has been taken off its energy there. This state has no moments, and no run started with one on the solute.", "No site between the atoms was calculated. The cell was relaxed again after the F had been pushed 0.3 Å off its place, so that no symmetry could hold it. That gained no more than 0.02 eV. A lower form may still have been missed. Zero-point motion and the entropy of vibrations are left out."]}, "run_times": {"this_property": ["Choice of a supercell: 2 s on 16 vCPUs (Intel Xeon).", "r²SCAN single point (8 atoms, 1,050 k-points): 47 s on 16 vCPUs (AMD EPYC).", "r²SCAN single point, 4 runs: from 28 s (8 atoms, 1,050 k-points) to 3.4 min (48 atoms, 175 k-points) on 16 vCPUs (AMD EPYC), summing to 6.0 min.", "r²SCAN relaxation in a fixed cell, 3 runs (48 atoms, 3×3×3 k-mesh): from 68 s (5 steps) to 85 s (7 steps) on 16 vCPUs (AMD EPYC), summing to 3.8 min.", "Together these used 2.8 vCPU-hours.", "Its runs, timed or not, include those on the perfect crystal, but not any shared ones behind its elements' energies and its competing phases."]}}